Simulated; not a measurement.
{"formula": "K4Na2Si6O15", "space_group": "C2/c", "property": "self-trapping of a carrier as a small polaron", "of": {"carrier": "electron"}, "method": {"name": "r²SCAN supercell at one k-point, searched from several distortions in PBEsol, with the carrier's self-interaction avoided by taking its energy from an orbital of the distorted, neutral cell and its forces from a run with a twentieth of it", "program": "VASP 6.6.1, with our DFT code for the permittivities", "known_error": "In 34 cases in oxides and halides, of which only three were free holes, it agreed with measurement on whether a carrier traps itself."}, "notes": ["A starting distortion around a single atom was calculated for K, and for no other element.", "Only a few of the crystal's bonds and sites were distorted, so a trap elsewhere isn't ruled out.", "The remaining notes are on the crystal's structure and ground state.", "The gap in r²SCAN is typically 20 to 30% too narrow, by our tests."], "structure": {"cell": {"a": 19.759, "b": 7.329, "c": 12.685, "beta": 117.91}, "sites": [["K", "8f", 0.0634, 0.1257, 0.1686], ["K", "8f", 0.2479, 0.3167, 0.1634], ["Na", "8f", 0.0813, 0.4121, 0.5904], ["Si", "8f", 0.0665, 0.2463, 0.887], ["Si", "8f", 0.1507, 0.1076, 0.5007], ["Si", "8f", 0.1746, 0.4531, 0.3856], ["O", "4e", 0, 0.7249, 0.25], ["O", "8f", 0.0422, 0.3157, 0.9815], ["O", "8f", 0.0867, 0.0254, 0.8961], ["O", "8f", 0.1321, 0.3089, 0.435], ["O", "8f", 0.1441, 0.1144, 0.6194], ["O", "8f", 0.1457, 0.3434, 0.9021], ["O", "8f", 0.1596, 0.4164, 0.2545], ["O", "8f", 0.234, 0.04, 0.5144]], "relaxed_in": "r²SCAN", "starting_structure": "a measured one from the Crystallography Open Database"}, "values": {"trapping_energy_eV": 0.0}, "ground_state": {"method": "r²SCAN", "program": "our DFT code", "energy_above_hull_meV_per_atom": 4, "magnetic_order": "none"}, "notes_on_the_results": {"notes": ["The supercell has 108 atoms, and its images lie 10.5 Å apart. In that cell, at one mean-value k-point, away from Γ, VASP relaxed three starting distortions with PBEsol, in which none bound the electron, and then the likeliest of them with r²SCAN. In r²SCAN, at that k-point, the undistorted cell's lowest empty orbital is 49% on K, 39% on O and 7% on Si, counting only what lies within spheres about the atoms, which would miss much of it if it is s-like.", "No self-trapped electron was found. From the likeliest starting structure it spread too far to count as localised in both functionals, even when the forces that it exerts on the atoms were artificially increased. So the trapping energy is given as 0. A large polaron, wider than the cell, isn't ruled out."]}, "run_times": {"this_property": ["Our DFT code, r²SCAN single point (54 atoms, 16 k-points): 23 s on 4 vCPUs (AMD EPYC).", "Our DFT code, r²SCAN DFPT Γ-point phonons, permittivity and Born charges with their ground state (54 atoms, 16 k-points, further k-points of its own for the field's response): 2.1 min on 16 vCPUs (AMD EPYC).", "pydefect, finite-size charge corrections, 2 runs: 3 to 4 s each on 4 vCPUs (AMD EPYC)."]}}